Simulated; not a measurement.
{"formula": "BiMoO4Cl", "space_group": "C2/m", "property": "relaxed structure and formation energy", "method": {"name": "r²SCAN", "program": "dft", "known_error": "On oxides and halides in our tests, it missed measured formation enthalpies by 0.07 eV per atom and volumes by 1% on average. Its competing phases and elements may have used any of our builds. Put on one zero, their energies agreed within 0.13 meV per atom in nine of ten, but about one magnetic run in fifty ended in another state."}, "notes": ["A learned potential took the relaxation's first steps, and DFT finished it. No distortion of lower symmetry was looked for, except any that an order of spins or orbitals brings, so the crystal may be unstable against one.", "The values with spin–orbit coupling rest on a further run, with no atom moved. All the others leave it out. In our tests on four compounds of Pb, formation energies lay 0.12 eV per atom below measured enthalpies on average without the coupling, and 0.03 below with it.", "The hull is built from a list of measured and predicted phases of these elements, in the same method. Most of those were relaxed by a learned potential and then loosely by DFT, which in a few left the potential's cell as it was.", "In our tests the cohesive energies of 22 transition metals missed by 0.4 eV per atom on average, and a compound carries its elements' errors in proportion.", "Without spin–orbit coupling, which lowers free atoms of Tl, Pb, Bi and Po, the cohesive energy is too high.", "A label such as O1 counts that element's sites, in the structure's order.", "Our list of phases has no other structure of this formula, so none was compared.", "With spin–orbit coupling a gap in r²SCAN is usually too narrow, so it needn't be nearer the real one than the gap without."], "structure": {"cell": {"a": 10.488, "b": 7.433, "c": 7.096, "beta": 107.79}, "sites": [["Bi", "4i", 0.2163, 0, 0.1395], ["Mo", "4i", 0.3632, 0, 0.7303], ["O", "4i", 0.3026, 0, 0.469], ["O", "4i", 0.4624, 0, 0.1952], ["O", "8j", 0.1988, 0.3104, 0.1722], ["Cl", "4i", 0.0049, 0, 0.7581]], "relaxed_in": "r²SCAN", "before_relaxation": {"source": "a calculated one from the Alexandria database", "space_group": "C2/m", "cell": {"a": 10.551, "b": 7.535, "c": 7.246, "beta": 107.78}, "sites": [["Bi", "4i", 0.2148, 0, 0.1412], ["Mo", "4i", 0.3613, 0, 0.7294], ["O", "4i", 0.2935, 0, 0.4698], ["O", "4i", 0.4626, 0, 0.2048], ["O", "8j", 0.1975, 0.3095, 0.1684], ["Cl", "4i", 0.01, 0, 0.7678]]}}, "values": {"formation_energy_eV_per_atom": -1.781, "energy_above_hull_meV_per_atom": 8, "cohesive_energy_eV_per_atom": 4.72, "band_gap_eV": 3.58, "gap_is_direct": false, "least_direct_gap_eV": 3.59, "density_g_per_cm3": 5.1, "volume_Å3_per_atom": 18.81, "magnetic_order": "none", "formation_energy_with_spin_orbit_eV_per_atom": -1.704, "band_gap_with_spin_orbit_eV": 3.13, "least_direct_gap_with_spin_orbit_eV": 3.15, "dimensions_of_bonding": 3, "is_polar": false, "nearest_neighbours_Å": {"Mo–O": 1.74, "Bi–O": 2.23, "Bi–Cl": 2.63}, "neighbours": {"Bi": "6 O (4 at 2.23 to 2.49 and 2 at 2.98 Å) and 2 Cl at 2.63 and 2.93 Å", "Mo": "4 O (1 at 1.74, 1 at 1.77 and 2 at 1.78 Å) [MoO₄ tetrahedron, angles 105 to 111°]", "O1": "1 Mo at 1.77 Å and 1 Bi at 2.23 Å (Mo–O–Bi 177°)", "O2": "1 Mo at 1.74 Å and 1 Bi at 2.49 Å (Mo–O–Bi 172°)", "O3": "1 Mo at 1.78 Å and 2 Bi at 2.33 and 2.98 Å", "Cl": "2 Bi at 2.63 and 2.93 Å (103° apart)"}, "shortest_distances_of_other_pairs_Å": {"Bi–Mo": 3.68}, "lowest_mixture_of_other_formulas": [{"formula": "MoO3", "space_group": "P2_1/c", "share_of_atoms": 0.571, "formation_energy_eV_per_atom": -2.069, "structure_is_from": "the Materials Project"}, {"formula": "BiOCl", "space_group": "P4/nmm", "share_of_atoms": 0.429, "formation_energy_eV_per_atom": -1.415, "structure_is_from": "the Materials Project"}], "energy_above_that_mixture_meV_per_atom": 8}, "notes_on_the_results": {"notes": ["Through its 6 O and 2 Cl, Bi shares edges with 3 Bi and 1 Mo, and corners with 4 Mo. Through its 4 O, Mo shares an edge with 1 Bi, and corners with 4 Bi.", "The formation energy is relative to rhombohedral Bi, bcc Mo, O₂ molecules and Cl₂ molecules.", "The MoO₃ in the mixture lies 28 meV per atom below a measured form, which is in space group Pnma (COD 9014987).", "No moments survive from a start with parallel spins.", "The band gap is indirect, from Γ to the zone-boundary point k = (1, 0, 0). The least direct gap lies at the zone-boundary point k = (1, 0, 0). Here k is in the reciprocal axes of the conventional cell.", "Without spin–orbit coupling, a wide gap in r²SCAN of an oxide of Bi is typically within about 10% of the measured edge of absorption."]}, "run_times": {"relaxation_and_ground_state": ["The learned potential PET-MAD, first guess at the structure, which DFT may not use (14 atoms): 22 s on 4 vCPUs (Intel Xeon).", "r²SCAN single point, 3 runs (14 atoms): from 7 s (24 k-points) to 28 s (45 k-points, spin-polarised) on 4 vCPUs (Intel Xeon), summing to 61 s.", "r²SCAN relaxation (14 atoms, 45 k-points, 8 steps): 14 s on 16 vCPUs (Intel Xeon).", "r²SCAN single point with band energies (14 atoms, 45 k-points, bands at 74 k-points): 10 s on 16 vCPUs (Intel Xeon).", "r²SCAN single point with band energies (14 atoms, 45 k-points, bands at 10 k-points): 18 s on 4 vCPUs (Intel Xeon).", "r²SCAN+SOC single point with band energies, 2 runs (14 atoms, 24 k-points): 7 s (with a search for the band edges over many further k-points) and 15 s (bands at 11 k-points) on 16 vCPUs.", "Together these used 19 vCPU-minutes."]}}